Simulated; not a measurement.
{"formula": "Cu2HgGeSe2S2", "space_group": "Fmm2", "property": "elastic stiffness", "method": {"name": "r²SCAN, from the stresses under strains of about 1% with the atoms relaxed, at 0 K", "program": "dft", "known_error": "In our tests of r²SCAN on semiconductors and insulators without moments, the bulk modulus was typically 6% from the measured one (167 crystals), and the shear modulus 4%, mostly too high (57)."}, "notes": ["The constants are the independent ones, in Voigt's notation, with x along a and y in the plane of a and b.", "The first three moduli are a polycrystal's, as Hill's means of Reuss's and Voigt's bounds, and they give the sound speeds and the Debye temperature. The hydrostatic bulk modulus is a single crystal's, in the limit of zero pressure. The minimum conductivity is Cahill's estimate of what vibrations alone would carry in the same solid fully disordered, at high temperature, and isn't the crystal's.", "An elastically stable crystal can still have unstable vibrations.", "The values leave out spin–orbit coupling.", "The remaining notes are on the crystal's structure and ground state.", "r²SCAN puts Cu's and Ag's filled d levels too high, so such a compound's gap is typically 0.6 to 1.1 eV too narrow, and can close."], "values": {"bulk_modulus_GPa": 68.8, "shear_modulus_GPa": 26.0, "young_modulus_GPa": 69.3, "poisson_ratio": 0.33, "elastically_stable": true, "elastic_constants_GPa": {"C11": 107, "C12": 35.3, "C13": 58.7, "C22": 124, "C23": 56.6, "C33": 87.1, "C44": 34.6, "C55": 33.9, "C66": 16.3}, "density_g_per_cm3": 6.0, "hydrostatic_bulk_modulus_GPa": 68.7, "bulk_modulus_bounds_GPa": [68.7, 68.8], "shear_modulus_bounds_GPa": [23.9, 28.1], "universal_anisotropy_index": 0.89, "bulk_over_shear_modulus": 2.64, "young_moduli_along_x_y_z_GPa": [67.7, 86.9, 42.6], "linear_compressibilities_along_x_y_z_per_TPa": [4.98, 4.19, 5.4], "longitudinal_sound_speed_km_per_s": 4.15, "transverse_sound_speed_km_per_s": 2.08, "mean_sound_speed_km_per_s": 2.33, "debye_temperature_K": 250, "minimum_lattice_thermal_conductivity_W_per_m_K": 0.6}, "structure": {"cell": {"a": 7.966, "b": 8.006, "c": 10.794}, "sites": [["Cu", "8b", 0.25, 0.25, 0], ["Hg", "4a", 0, 0, 0.2334], ["Ge", "4a", 0, 0, 0.7306], ["Se", "8c", 0, 0.2288, 0.8725], ["S", "8d", 0.2246, 0, 0.6008]], "relaxed_in": "r²SCAN", "starting_structure": "a calculated one from the Open Quantum Materials Database"}, "ground_state": {"method": "r²SCAN", "program": "dft", "energy_above_hull_meV_per_atom": 23, "magnetic_order": "none"}, "run_times": {"this_property": ["r²SCAN relaxation in a fixed cell for the elastic constants, 7 runs (8 atoms, 12×12×12 k-mesh): from 2.2 min (4 steps) to 6.7 min (7 steps) on 16 vCPUs (AMD EPYC), summing to 34 min.", "r²SCAN single point for the elastic constants (8 atoms, 12×12×12 k-mesh): 33 s on 16 vCPUs (AMD EPYC).", "Together these used 9.2 vCPU-hours."]}}